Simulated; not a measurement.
{"formula": "V4O7", "space_group": "P-1", "property": "a calculation that gave no result", "of": "a magnetic insulator's quasiparticle gap, and each spin's band edges", "method": {"name": "spin-polarised G₀W₀, starting from the crystal as relaxed in r²SCAN+U (U = 1 eV on V)", "program": "VASP 6.6.1", "settings": {"start": "HSE06"}, "in_general": "One step of many-body perturbation theory corrects each spin's band edges, in the ground state's magnetic order. Multiplets and phonons are left out, as is spin–orbit coupling unless named. Against 15 magnets' measured, mostly optical gaps, G₀W₀ from r²SCAN missed by 0.35 eV on average. From HSE06 it was near for Mn²⁺, and otherwise 0.8–1.8 eV too wide. In one more, nearly gapless in r²SCAN, both were far too narrow. VASP calculates every self-energy. Our own scripts extrapolate its results in mesh and basis, carry the basis's effect from state to state by a fit, interpolate between k-points, and add spin–orbit shifts from r²SCAN+U, or else PBEsol+U."}, "notes": ["Its times may leave out other runs that it had begun."], "structure": {"cell": {"a": 5.553, "b": 6.854, "c": 6.966, "alpha": 63.31, "beta": 71.54, "gamma": 76.48}, "sites": [["V", "2i", 0.193, 0.0972, 0.2565], ["V", "2i", 0.1868, 0.102, 0.7542], ["V", "2i", 0.2754, 0.6319, 0.5925], ["V", "2i", 0.2776, 0.6259, 0.0893], ["O", "2i", 0.03, 0.1689, 0.0155], ["O", "2i", 0.0852, 0.4001, 0.2513], ["O", "2i", 0.1656, 0.7726, 0.302], ["O", "2i", 0.2008, 0.944, 0.5727], ["O", "2i", 0.3576, 0.3294, 0.5929], ["O", "2i", 0.4041, 0.525, 0.8496], ["O", "2i", 0.4528, 0.8902, 0.8708]], "relaxed_in": "r²SCAN+U (U = 1 eV on V)", "starting_structure": "a measured one from the Crystallography Open Database"}, "notes_on_the_results": {"notes": ["In VASP the d electrons didn't stay in the orbitals that they fill in the ground state."]}, "run_times": {"this_calculation": ["VASP, G₀W₀@HSE06 quasiparticle energies with ground states in r²SCAN+U and HSE06, 2 runs (22 atoms, 608 bands, 100 eV screening cutoff, spin-polarised): 34 min (4 k-points) and 35 min (2 k-points) on 16 vCPUs.", "VASP, G₀W₀@r²SCAN+U quasiparticle energies with their ground state, 2 runs (22 atoms, 2 k-points, 608 bands, 100 eV screening cutoff, spin-polarised): 5.6 to 6.8 min each on 16 vCPUs (AMD EPYC).", "Together these used 22 vCPU-hours."]}}